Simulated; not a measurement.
{"formula": "Ti3Au2In3", "space_group": "P-62m", "property": "Mössbauer parameters", "of": {"nucleus": "197Au"}, "method": {"name": "r²SCAN", "program": "dft", "known_error": "Those of linear gold(I) were 11 to 38% too small, and those of square-planar gold(III) up to 1.9 mm/s off, most of all where the measured one is near zero. These runs use the DFT code's usual PAW data, as the ground state did."}, "notes": ["The hyperfine field rests on the calculated magnetic order, leaves out its orbital and dipolar parts, which can be as large, and isn't given as a value. It has hardly been tested at this nucleus, and may be several times off.", "Spin–orbit coupling is left out, which can move the gradients at and beside Au and In. In our tests it moved some heavy elements' by next to nothing, and Bi's in Bi₂Se₃ by over half.", "The gradients are those of the magnetic state, whose order, uneven filling of the orbitals or slight distortion can give a site a gradient or an asymmetry that the structure's symmetry forbids.", "Where the asymmetry is near 1, the signs and Vzz's axis say little.", "The line was fitted to shifts from −1.47 to +2.45 mm/s, so one outside that range may be further off.", "The remaining notes are on the crystal's structure and ground state.", "r²SCAN can give a metal moments that are too large, or that the real one lacks, and can choose the wrong order."], "caution": "The crystal's structure or ground state is in some doubt; see the notes after the results.", "structure": {"cell": {"a": 7.524, "c": 3.095}, "sites": [["Ti", "3f", 0.3934, 0, 0], ["Au", "2d", "1/3", "2/3", 0.5], ["In", "3g", 0.761, 0, 0.5]], "relaxed_in": "r²SCAN", "starting_structure": "a calculated one from the Alexandria database"}, "values": {"sites": {"Au": {"isomer_shift_mm_per_s": null, "quadrupole_splitting_mm_per_s": -0.12, "Vzz_1e21_V_per_m2": -0.98, "asymmetry": 0.9, "Vzz_axis": "along c (towards a neighbouring Au)", "contact_hyperfine_field_T": null}}}, "ground_state": {"method": "r²SCAN", "program": "dft", "energy_above_hull_meV_per_atom": 20, "magnetic_order": "ferrimagnetic", "kind_of_order_is_decided_in_this_method": false}, "notes_on_the_results": {"notes": ["The parameters are for atoms at rest. Velocities are for the γ ray of 77.3 keV. The splitting has the sign of eQVzz, for the ground level's tabulated quadrupole moment Q of +547 mb (Stone, IAEA, INDC(NDS)-0833, 2021).", "At Au the isomer shift comes out as +5.08 mm/s.", "At Au the calculation gives a contact hyperfine field of −16.2 T, counted as positive along the crystal's net spin moment.", "By Löwdin's projections in the DFT code, Au's d orbitals hold 9.55 electrons, and dxy + dx²−y² − (dxz + dyz)/2 − dz² is −0.07, with z along the axis of Vzz. These counts move charge from anions to cations, so they compare only between sites with like neighbours, and to about 0.03 electron. A positive imbalance makes Vzz more positive, but uneven p orbitals, which aren't counted, often outweigh it.", "The isomer shift is against a source in Pt, from the density at the nucleus by a straight line that is fitted to the measured shifts of 12 sites. It misses those by nearly a fifth of their range, so the shift isn't given as a value.", "The remaining notes are on the crystal's structure and ground state.", "The magnetic order is undecided, since the lowest states are too close to rank with confidence.", "A non-collinear magnetic order, of which none was calculated, is likely to be lower."]}, "run_times": {"this_property": ["r²SCAN single point with electric field gradients (8 atoms, 3,146 k-points, spin-polarised): 2.7 min on 16 vCPUs (Intel Xeon).", "r²SCAN single point with electric field gradients on a coarser k-mesh as a check (8 atoms, 1,701 k-points, spin-polarised): 3.0 min on 16 vCPUs (Intel Xeon).", "r²SCAN single point (8 atoms, 768 k-points, spin-polarised): 1.9 min on 16 vCPUs (AMD EPYC).", "Together these used 2.0 vCPU-hours."]}}